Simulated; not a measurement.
{"formula": "TiCrSi4", "space_group": "P2", "property": "magnetic ground state among collinear orders", "method": {"name": "r²SCAN", "program": "dft", "known_error": "On metals of V to Ni other than oxides and halides in our tests, it told rightly whether a magnet has a net moment or is an antiferromagnet in 82 of 96, made strong magnets' net moments 14% too large on average, and gave moments to 13 of 22 that have no magnetic order. Its competing phases and elements may have used any of our builds. Put on one zero, their energies agreed within 0.13 meV per atom in nine of ten, but about one magnetic run in fifty ended in another state."}, "notes": ["The moments are spins alone, and a site's is that within a sphere whose radius is about 0.4 of its atom's shortest bond.", "A label such as Cr1 counts that element's sites, in the structure's order.", "r²SCAN puts the magnetic metals Cr, Fe and Co too low in energy beside many of their compounds, so one that has been made can seem unstable, most of all where that element is among its competing phases.", "Plain r²SCAN's moments in the antiferromagnetic metals that we tested were about right where the measured ones are large, but 1 to 2 μB too high where those are about 2 μB or less. Plain r²SCAN also gives moments, small or large, to many metals that have no magnetic order."], "caution": "Some of these results are doubtful; see the notes after them.", "structure": {"cell": {"a": 4.56, "b": 12.728, "c": 4.575, "beta": 119.59}, "sites": [["Ti", "1a", 0, 0, 0], ["Ti", "1a", 0, 0.4967, 0], ["Ti", "1c", 0.5, 0.6634, 0], ["Cr", "1b", 0, 0.3279, 0.5], ["Cr", "1b", 0, 0.8339, 0.5], ["Cr", "1c", 0.5, 0.165, 0], ["Si", "2e", 0.1743, 0.1662, 0.3432], ["Si", "2e", 0.1787, 0.6677, 0.3427], ["Si", "2e", 0.3353, 0.4937, 0.6559], ["Si", "2e", 0.3352, 0.8324, 0.171], ["Si", "2e", 0.3401, 0.328, 0.1699], ["Si", "2e", 0.3401, 0.9986, 0.6619]], "relaxed_in": "r²SCAN", "starting_structure": "a calculated one from the Materials Project"}, "values": {"magnetic_order": "antiferromagnetic", "kind_of_order_is_decided_in_this_method": true, "net_moment_μB_per_formula_unit": 0.0, "site_moments_μB": {"Cr1": [0.88, -0.88], "Cr2": [0.57, -0.57], "Cr3": [1.07, -1.07]}, "list_of_orders": [{"order": "the ground state's order (spins opposed in none of the Cr1–Cr3 pairs at 3.10 Å, all at 4.46 Å, all of the Cr3–Cr3 pairs at 4.56 Å, none at 4.59 Å and all of the Cr1–Cr2 pairs at 6.44 Å)", "energy_meV_per_magnetic_atom": -14.1}, {"order": "spins opposed in none of the Cr1–Cr3 pairs at 3.10 Å, all at 4.46 Å, all of the Cr3–Cr3 pairs at 4.56 Å, none at 4.59 Å and none of the Cr1–Cr2 pairs at 6.44 Å", "energy_meV_per_magnetic_atom": -12.4}, {"order": "parallel spins (0.5 μB on only 2/3 of the Cr)", "energy_meV_per_magnetic_atom": 0}]}, "ground_state": {"method": "r²SCAN", "program": "dft", "energy_above_hull_meV_per_atom": 71}, "notes_on_the_results": {"notes": ["By their coarse meshes of k-points, the list's energies can be several meV off.", "Spins are parallel out to 3.10 Å, and opposed in all of the Cr1–Cr3 pairs at 4.46 Å and in all of the Cr1–Cr1 pairs at 4.57 Å.", "This is the lowest state found from 17 collinear starts. The list's distances and energies, per Cr, are from rougher runs with fewer k-points, on the structure relaxed from parallel spins. With the two compared states relaxed and with the full k-points, this state lies 15.3 meV per Cr below parallel spins. The list leaves out further states, from +4.0 up."]}}